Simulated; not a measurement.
{"material": "amorphous Al₀.₆Y₀.₄O₁.₅ on GaN", "family": "amorphous insulators on GaN and silicon carbide", "design": {"channel": "GaN", "host": "Al", "guest": "Y", "share": 0.4, "nitrogen": 0}, "what": "one periodic stack of amorphous Al₀.₆Y₀.₄O₁.₅ and GaN(0001), with two interfaces", "formula": "Al29Ga120Y19H18N120O81", "method": "Quenched from the melt with the learned potential PET-MAD, and partly relaxed in r²SCAN with the channel's inner planes held. The barriers use this stack's line-up, HSE06 edges for the channel, and dielectric-dependent PBE0 edges for the vibrating glass. The channel is two mirrored halves, whose backs are capped with hydrogen and face each other across a gap.", "check_against_measurements": {"summary": "Barriers for holes were compared with 18 photoemission values from three groups, mostly of simple oxides on GaN. A change of insulator within one group's values was 0.63 eV off, against 1.03 eV for predicting no change, but among the metal oxides alone it was hardly better than predicting no change. Barriers for electrons failed the same check (1.6 eV off, no better than no change), and oxynitrides, the interface's own dipole and the other properties are unchecked.", "properties": {"barrier for holes": {"bar": "missed, with an error in a change of 0.63 eV, where 0.5 was allowed and predicting no change gives 1.03", "least_change_taken_as_resolved": "0.65 eV"}}, "failed": {"barrier for electrons": "an error in a change of 1.63 eV, against a bar of 0.50 and 1.60 for predicting no change"}}, "known_limit": "Against 12 measured cases on GaN and SiC, ten of this method's conduction edges were within about 0.8 eV, as often high as low. MgO's was about 3 eV too low, and that of an oxide of Al and Ti 1.5 eV too high. So a change in the barrier for electrons between insulators was no better than predicting none.", "caveats": ["By our own rule, a cell is partly crystallised if its cations' strongest Bragg peak is over half a perfect crystal's. Glassy ones have 0.15 to 0.4 of it, and some lie between.", "The hybrid's gaps of these glasses can miss those of real films by about 2 eV either way. Silica's is 9.9 eV against a measured 8.9 (Afanas'ev and Stesmans, 2000), and MgO's barriers on GaN are 2.3 eV for holes and 0.1 for electrons, against a measured 1.2 and 2.8 (Supardan and colleagues, 2019)."], "against_photoemission": "This very pair wasn't compared. In the check's Al₂O₃ on GaN, the insulator's conduction edge over the channel's valence edge is 0.13 eV above the median of 3 series of measurements (whose values span 0.8 eV), and the barrier for holes is within 0.1 eV of the median of 2 series of measurements (whose values span 0.8 eV). In the check's Al₀.₆₄Ti₀.₃₆O₁.₆₈ on GaN, the insulator's conduction edge over the channel's valence edge is 1.55 eV above one group's measured value, and the barrier for holes is 0.66 eV above one group's measured value. This design may miss by another amount.", "quench_ps": 13.8, "partly_crystallised": false, "strongest_bragg_peak_of_the_cations": 0.196, "barriers_ev": {"electrons": 1.917, "holes": 1.562}, "r2scan_gap_at_one_k_point_ev": 2.234, "largest_force_left_ev_angstrom": 0.073, "structure_from_learned_potential": {"lattice_angstrom": [[9.567, 5.524, 0.0], [-9.567, 5.524, 0.0], [0.0, 0.0, 46.248]], "sites_fractional": [["Ga", 0.9936, 0.5051, 0.6085], ["Ga", 0.1692, 0.8334, 0.6053], ["Ga", 0.996, 0.9988, 0.6072], ["Ga", 0.1595, 0.3345, 0.6068], ["Ga", 0.3334, 0.6681, 0.6092], ["Ga", 0.322, 0.164, 0.6081], ["Ga", 0.496, 0.5001, 0.6058], ["Ga", 0.6599, 0.8322, 0.6054], ["Ga", 0.4958, 0.0013, 0.6049], ["Ga", 0.6585, 0.3299, 0.605], ["Ga", 0.829, 0.6678, 0.607], ["Ga", 0.8294, 0.1697, 0.6045], ["N", 0.165, 0.6632, 0.5934], ["N", 0.3315, 0.005, 0.5925], ["N", 0.159, 0.1663, 0.5934], ["N", 0.3285, 0.4993, 0.5936], ["N", 0.4952, 0.8341, 0.5918], ["N", 0.4911, 0.3298, 0.5926], ["N", 0.6634, 0.6669, 0.5927], ["N", 0.8306, 0.0007, 0.5935], ["N", 0.6624, 0.1671, 0.5913], ["N", 0.8261, 0.4999, 0.5933], ["N", 0.997, 0.8334, 0.5926], ["N", 0.9958, 0.3385, 0.5924], ["Ga", 0.1668, 0.6654, 0.5511], ["Ga", 0.3332, 0.0013, 0.5504], ["Ga", 0.166, 0.1666, 0.5509], ["Ga", 0.3325, 0.5004, 0.5511], ["Ga", 0.4988, 0.8328, 0.5503], ["Ga", 0.4983, 0.3324, 0.5506], ["Ga", 0.6666, 0.6665, 0.5504], ["Ga", 0.8335, 1.0, 0.5507], ["Ga", 0.6661, 0.1666, 0.5497], ["Ga", 0.8331, 0.5002, 0.5508], ["Ga", 0.9995, 0.8334, 0.5507], ["Ga", 0.0, 0.3349, 0.5506], ["N", 0.0, 0.5, 0.5367], ["N", 0.1667, 0.8333, 0.5367], ["N", 0.0, 0.0, 0.5367], ["N", 0.1667, 0.3333, 0.5367], ["N", 0.3333, 0.6667, 0.5367], ["N", 0.3333, 0.1667, 0.5367], ["N", 0.5, 0.5, 0.5367], ["N", 0.6667, 0.8333, 0.5367], ["N", 0.5, 0.0, 0.5367], ["N", 0.6667, 0.3333, 0.5367], ["N", 0.8333, 0.6667, 0.5367], ["N", 0.8333, 0.1667, 0.5367], ["Ga", 0.0, 0.5, 0.4944], ["Ga", 0.1667, 0.8333, 0.4944], ["Ga", 0.0, 0.0, 0.4944], ["Ga", 0.1667, 0.3333, 0.4944], ["Ga", 0.3333, 0.6667, 0.4944], ["Ga", 0.3333, 0.1667, 0.4944], ["Ga", 0.5, 0.5, 0.4944], ["Ga", 0.6667, 0.8333, 0.4944], ["Ga", 0.5, 0.0, 0.4944], ["Ga", 0.6667, 0.3333, 0.4944], ["Ga", 0.8333, 0.6667, 0.4944], ["Ga", 0.8333, 0.1667, 0.4944], ["N", 0.1667, 0.6667, 0.4805], ["N", 0.3333, 1.0, 0.4805], ["N", 0.1667, 0.1667, 0.4805], ["N", 0.3333, 0.5, 0.4805], ["N", 0.5, 0.8333, 0.4805], ["N", 0.5, 0.3333, 0.4805], ["N", 0.6667, 0.6667, 0.4805], ["N", 0.8333, 1.0, 0.4805], ["N", 0.6667, 0.1667, 0.4805], ["N", 0.8333, 0.5, 0.4805], ["N", 0.0, 0.8333, 0.4805], ["N", 1.0, 0.3333, 0.4805], ["Ga", 0.1667, 0.6667, 0.4382], ["Ga", 0.3333, 1.0, 0.4382], ["Ga", 0.1667, 0.1667, 0.4382], ["Ga", 0.3333, 0.5, 0.4382], ["Ga", 0.5, 0.8333, 0.4382], ["Ga", 0.5, 0.3333, 0.4382], ["Ga", 0.6667, 0.6667, 0.4382], ["Ga", 0.8333, 1.0, 0.4382], ["Ga", 0.6667, 0.1667, 0.4382], ["Ga", 0.8333, 0.5, 0.4382], ["Ga", 0.0, 0.8333, 0.4382], ["Ga", 1.0, 0.3333, 0.4382], ["N", 0.0, 0.5, 0.4244], ["N", 0.1667, 0.8333, 0.4244], ["N", 0.0, 0.0, 0.4244], ["N", 0.1667, 0.3333, 0.4244], ["N", 0.3333, 0.6667, 0.4244], ["N", 0.3333, 0.1667, 0.4244], ["N", 0.5, 0.5, 0.4244], ["N", 0.6667, 0.8333, 0.4244], ["N", 0.5, 0.0, 0.4244], ["N", 0.6667, 0.3333, 0.4244], ["N", 0.8333, 0.6667, 0.4244], ["N", 0.8333, 0.1667, 0.4244], ["Ga", 0.0, 0.5, 0.382], ["Ga", 0.1667, 0.8333, 0.382], ["Ga", 0.0, 0.0, 0.382], ["Ga", 0.1667, 0.3333, 0.382], ["Ga", 0.3333, 0.6667, 0.382], ["Ga", 0.3333, 0.1667, 0.382], ["Ga", 0.5, 0.5, 0.382], ["Ga", 0.6667, 0.8333, 0.382], ["Ga", 0.5, 0.0, 0.382], ["Ga", 0.6667, 0.3333, 0.382], ["Ga", 0.8333, 0.6667, 0.382], ["Ga", 0.8333, 0.1667, 0.382], ["N", 0.1667, 0.6667, 0.3682], ["N", 0.3333, 1.0, 0.3682], ["N", 0.1667, 0.1667, 0.3682], ["N", 0.3333, 0.5, 0.3682], ["N", 0.5, 0.8333, 0.3682], ["N", 0.5, 0.3333, 0.3682], ["N", 0.6667, 0.6667, 0.3682], ["N", 0.8333, 1.0, 0.3682], ["N", 0.6667, 0.1667, 0.3682], ["N", 0.8333, 0.5, 0.3682], ["N", 0.0, 0.8333, 0.3682], ["N", 1.0, 0.3333, 0.3682], ["H", 0.3333, 1.0, 0.3462], ["H", 0.1667, 0.1667, 0.3462], ["H", 0.3333, 0.5, 0.3462], ["H", 0.5, 0.8333, 0.3462], ["H", 0.6667, 0.6667, 0.3462], ["H", 0.6667, 0.1667, 0.3462], ["H", 0.8333, 0.5, 0.3462], ["H", 0.0, 0.8333, 0.3462], ["H", 1.0, 0.3333, 0.3462], ["Ga", 0.0043, 0.5036, 0.0002], ["Ga", 0.1755, 0.8345, 0.001], ["Ga", 0.0079, 0.9983, 0.0006], ["Ga", 0.1723, 0.3281, 0.0001], ["Ga", 0.3378, 0.6633, 0.0011], ["Ga", 0.3363, 0.1639, 0.0019], ["Ga", 0.5011, 0.495, 0.0002], ["Ga", 0.668, 0.8301, 0.0031], ["Ga", 0.5071, 0.0024, 0.0013], ["Ga", 0.6708, 0.3339, 1.0], ["Ga", 0.8325, 0.6645, 0.9986], ["Ga", 0.8334, 0.1612, 0.9982], ["N", 0.1719, 0.6663, 0.0148], ["N", 0.3389, 0.0001, 0.0151], ["N", 0.1699, 0.1626, 0.0156], ["N", 0.3369, 0.4972, 0.0144], ["N", 0.5018, 0.8333, 0.0144], ["N", 0.5022, 0.3309, 0.0141], ["N", 0.6673, 0.6622, 0.0146], ["N", 0.8392, 0.9989, 0.0135], ["N", 0.6738, 0.1689, 0.0142], ["N", 0.8364, 0.5012, 0.0137], ["N", 0.0028, 0.8279, 0.0129], ["N", 0.0023, 0.3314, 0.0112], ["Ga", 0.1673, 0.6666, 0.0565], ["Ga", 0.334, 0.0001, 0.0568], ["Ga", 0.1671, 0.1662, 0.0569], ["Ga", 0.334, 0.4996, 0.0563], ["Ga", 0.4996, 0.8333, 0.0566], ["Ga", 0.5005, 0.3332, 0.0563], ["Ga", 0.6669, 0.6653, 0.0565], ["Ga", 0.8348, 0.0008, 0.0561], ["Ga", 0.668, 0.1675, 0.0561], ["Ga", 0.8337, 0.5005, 0.0559], ["Ga", 1.0, 0.8321, 0.0557], ["Ga", 0.0002, 0.3329, 0.0551], ["N", 0.0, 0.5, 0.07], ["N", 0.1667, 0.8333, 0.07], ["N", 0.0, 0.0, 0.07], ["N", 0.1667, 0.3333, 0.07], ["N", 0.3333, 0.6667, 0.07], ["N", 0.3333, 0.1667, 0.07], ["N", 0.5, 0.5, 0.07], ["N", 0.6667, 0.8333, 0.07], ["N", 0.5, 0.0, 0.07], ["N", 0.6667, 0.3333, 0.07], ["N", 0.8333, 0.6667, 0.07], ["N", 0.8333, 0.1667, 0.07], ["Ga", 0.0, 0.5, 0.1123], ["Ga", 0.1667, 0.8333, 0.1123], ["Ga", 0.0, 0.0, 0.1123], ["Ga", 0.1667, 0.3333, 0.1123], ["Ga", 0.3333, 0.6667, 0.1123], ["Ga", 0.3333, 0.1667, 0.1123], ["Ga", 0.5, 0.5, 0.1123], ["Ga", 0.6667, 0.8333, 0.1123], ["Ga", 0.5, 0.0, 0.1123], ["Ga", 0.6667, 0.3333, 0.1123], ["Ga", 0.8333, 0.6667, 0.1123], ["Ga", 0.8333, 0.1667, 0.1123], ["N", 0.1667, 0.6667, 0.1262], ["N", 0.3333, 1.0, 0.1262], ["N", 0.1667, 0.1667, 0.1262], ["N", 0.3333, 0.5, 0.1262], ["N", 0.5, 0.8333, 0.1262], ["N", 0.5, 0.3333, 0.1262], ["N", 0.6667, 0.6667, 0.1262], ["N", 0.8333, 1.0, 0.1262], ["N", 0.6667, 0.1667, 0.1262], ["N", 0.8333, 0.5, 0.1262], ["N", 0.0, 0.8333, 0.1262], ["N", 1.0, 0.3333, 0.1262], ["Ga", 0.1667, 0.6667, 0.1685], ["Ga", 0.3333, 1.0, 0.1685], ["Ga", 0.1667, 0.1667, 0.1685], ["Ga", 0.3333, 0.5, 0.1685], ["Ga", 0.5, 0.8333, 0.1685], ["Ga", 0.5, 0.3333, 0.1685], ["Ga", 0.6667, 0.6667, 0.1685], ["Ga", 0.8333, 1.0, 0.1685], ["Ga", 0.6667, 0.1667, 0.1685], ["Ga", 0.8333, 0.5, 0.1685], ["Ga", 0.0, 0.8333, 0.1685], ["Ga", 1.0, 0.3333, 0.1685], ["N", 0.0, 0.5, 0.1823], ["N", 0.1667, 0.8333, 0.1823], ["N", 0.0, 0.0, 0.1823], ["N", 0.1667, 0.3333, 0.1823], ["N", 0.3333, 0.6667, 0.1823], ["N", 0.3333, 0.1667, 0.1823], ["N", 0.5, 0.5, 0.1823], ["N", 0.6667, 0.8333, 0.1823], ["N", 0.5, 0.0, 0.1823], ["N", 0.6667, 0.3333, 0.1823], ["N", 0.8333, 0.6667, 0.1823], ["N", 0.8333, 0.1667, 0.1823], ["Ga", 0.0, 0.5, 0.2246], ["Ga", 0.1667, 0.8333, 0.2246], ["Ga", 0.0, 0.0, 0.2246], ["Ga", 0.1667, 0.3333, 0.2246], ["Ga", 0.3333, 0.6667, 0.2246], ["Ga", 0.3333, 0.1667, 0.2246], ["Ga", 0.5, 0.5, 0.2246], ["Ga", 0.6667, 0.8333, 0.2246], ["Ga", 0.5, 0.0, 0.2246], ["Ga", 0.6667, 0.3333, 0.2246], ["Ga", 0.8333, 0.6667, 0.2246], ["Ga", 0.8333, 0.1667, 0.2246], ["N", 0.1667, 0.6667, 0.2385], ["N", 0.3333, 1.0, 0.2385], ["N", 0.1667, 0.1667, 0.2385], ["N", 0.3333, 0.5, 0.2385], ["N", 0.5, 0.8333, 0.2385], ["N", 0.5, 0.3333, 0.2385], ["N", 0.6667, 0.6667, 0.2385], ["N", 0.8333, 1.0, 0.2385], ["N", 0.6667, 0.1667, 0.2385], ["N", 0.8333, 0.5, 0.2385], ["N", 0.0, 0.8333, 0.2385], ["N", 1.0, 0.3333, 0.2385], ["H", 0.3333, 1.0, 0.2605], ["H", 0.1667, 0.1667, 0.2605], ["H", 0.3333, 0.5, 0.2605], ["H", 0.5, 0.8333, 0.2605], ["H", 0.6667, 0.6667, 0.2605], ["H", 0.6667, 0.1667, 0.2605], ["H", 0.8333, 0.5, 0.2605], ["H", 0.0, 0.8333, 0.2605], ["H", 1.0, 0.3333, 0.2605], ["O", 0.3854, 0.1186, 0.7585], ["O", 0.7289, 0.2814, 0.6923], ["Al", 0.5201, 0.8621, 0.662], ["O", 0.7517, 0.3906, 0.8173], ["Al", 0.0841, 0.8142, 0.7795], ["Al", 0.997, 0.9083, 0.9297], ["O", 0.2041, 0.6789, 0.9106], ["O", 0.995, 0.3135, 0.6956], ["O", 0.366, 0.9651, 0.7077], ["O", 0.8241, 0.2, 0.6439], ["Al", 0.3322, 0.4814, 0.7982], ["Al", 0.1653, 0.8069, 0.8974], ["O", 0.764, 0.8176, 0.7601], ["Al", 0.5214, 0.3345, 0.9386], ["Y", 0.4552, 0.5743, 0.6835], ["O", 0.7987, 0.2907, 0.9132], ["Al", 0.4246, 0.6691, 0.7614], ["Y", 0.7917, 0.9146, 0.8735], ["O", 0.8707, 0.9892, 0.8288], ["Al", 0.9596, 0.3023, 0.8981], ["Y", 0.8654, 0.5386, 0.9292], ["Y", 0.8021, 0.1653, 0.7179], ["Y", 0.1352, 0.1898, 0.6815], ["O", 0.229, 0.8484, 0.8021], ["O", 0.5185, 0.4946, 0.9594], ["Y", 0.2668, 0.1388, 0.8025], ["O", 0.2297, 0.4304, 0.8285], ["O", 0.379, 0.6906, 0.6474], ["O", 0.9369, 0.1778, 0.7603], ["Al", 0.1725, 0.7606, 0.8362], ["Al", 0.6634, 0.1572, 0.6631], ["O", 0.3547, 0.5469, 0.8813], ["O", 0.0103, 0.7644, 0.9165], ["Y", 0.4507, 0.7912, 0.8885], ["O", 0.5215, 0.3793, 0.6943], ["O", 0.5308, 0.2771, 0.8667], ["O", 0.4323, 0.8265, 0.7531], ["Al", 0.6671, 0.3195, 0.8918], ["Y", 0.5544, 0.5277, 0.8743], ["O", 0.5937, 0.859, 0.8527], ["O", 0.4748, 0.7736, 0.6964], ["Al", 0.3711, 0.0097, 0.944], ["O", 0.5667, 0.6745, 0.9125], ["Al", 0.0248, 0.8293, 0.6564], ["O", 0.8067, 0.6698, 0.9581], ["O", 0.9175, 0.5626, 0.7206], ["O", 0.6503, 0.8296, 0.6452], ["O", 0.8364, 0.3458, 0.7577], ["O", 0.5673, 0.4689, 0.8284], ["O", 0.0382, 0.4136, 0.8658], ["O", 0.6772, 0.0639, 0.7879], ["O", 0.4851, 0.6598, 0.7963], ["O", 0.7514, 0.7039, 0.859], ["O", 0.3118, 0.1905, 0.6487], ["Y", 0.7695, 0.4977, 0.682], ["Y", 0.308, 0.1165, 0.8798], ["Al", 0.831, 0.5036, 0.755], ["O", 0.9283, 0.6518, 0.7786], ["Y", 0.0319, 0.2084, 0.8404], ["O", 0.6719, 0.3457, 0.9606], ["Y", 0.4174, 0.3472, 0.7376], ["O", 0.6712, 0.5029, 0.7507], ["Al", 0.6495, 0.6647, 0.9444], ["O", 0.1961, 0.6699, 0.715], ["O", 0.3617, 0.3016, 0.9176], ["O", 0.0954, 0.3728, 0.9216], ["O", 0.7009, 0.675, 0.7008], ["O", 0.1202, 0.3245, 0.6461], ["Al", 0.3707, 0.817, 0.7167], ["O", 0.2535, 0.5287, 0.7684], ["O", 0.055, 0.0112, 0.962], ["Al", 0.2103, 0.1707, 0.9423], ["O", 0.6496, 0.4587, 0.9119], ["O", 0.9223, 0.3, 0.8169], ["O", 0.7917, 0.1163, 0.9588], ["O", 0.5377, 0.1895, 0.9191], ["Al", 0.19, 0.6778, 0.9484], ["O", 0.5198, 0.0289, 0.9617], ["Y", 0.9718, 0.007, 0.7497], ["O", 0.2803, 0.705, 0.8518], ["Y", 0.6778, 0.8766, 0.8069], ["O", 0.4928, 0.5933, 0.7378], ["O", 0.9653, 0.4889, 0.6488], ["O", 0.2183, 0.3065, 0.9637], ["Y", 0.4555, 0.0007, 0.7836], ["O", 0.621, 0.2994, 0.6455], ["O", 0.4606, 0.1491, 0.8158], ["Al", 0.6765, 0.661, 0.7392], ["O", 0.1718, 0.838, 0.6438], ["O", 0.1719, 0.8751, 0.8627], ["O", 0.2311, 0.848, 0.9618], ["O", 0.3139, 0.6373, 0.9615], ["O", 0.2087, 0.1297, 0.7218], ["O", 0.8123, 0.4433, 0.8712], ["Al", 0.0694, 0.7258, 0.715], ["O", 0.0205, 0.5603, 0.9617], ["Al", 0.8393, 0.2298, 0.7842], ["Y", 0.8023, 0.876, 0.6781], ["Y", 0.8022, 0.6106, 0.8228], ["O", 0.6724, 0.0164, 0.6849], ["O", 0.8518, 0.6869, 0.6472], ["O", 0.519, 0.0083, 0.6447], ["Y", 0.1242, 0.4545, 0.7299], ["O", 0.9989, 0.9789, 0.6487], ["O", 0.2092, 0.1647, 0.845], ["O", 0.92, 0.1452, 0.8809], ["O", 0.3325, 0.3374, 0.7819], ["Al", 0.4787, 0.3199, 0.6586], ["O", 0.5059, 0.483, 0.6452], ["O", 0.9292, 0.0492, 0.706], ["Y", 0.3081, 0.4763, 0.929], ["O", 0.8402, 0.9, 0.9212], ["O", 0.0125, 0.8168, 0.6935], ["O", 0.3504, 0.1502, 0.9605], ["Al", 0.6635, 0.145, 0.9359], ["O", 0.6551, 0.8102, 0.9635], ["O", 0.1398, 0.8529, 0.7434], ["O", 0.0708, 0.9643, 0.7863], ["O", 0.6349, 0.9824, 0.9145], ["O", 0.329, 0.949, 0.9082], ["O", 0.0054, 0.6133, 0.8327], ["Al", 0.2764, 0.0196, 0.7292], ["Al", 0.7376, 0.9548, 0.9398], ["Al", 0.9082, 0.4274, 0.8405], ["O", 0.2719, 0.4006, 0.7073], ["Al", 0.5787, 0.3151, 0.8296], ["O", 0.1399, 0.0526, 0.9123], ["Al", 0.9784, 0.3442, 0.6589], ["Al", 0.2213, 0.5263, 0.8575]]}, "structure_after_r2scan": {"lattice_angstrom": [[9.567, 5.524, 0.0], [-9.567, 5.524, 0.0], [0.0, 0.0, 46.248]], "sites_fractional": [["Ga", 0.9947, 0.5057, 0.6083], ["Ga", 0.1701, 0.8339, 0.6053], ["Ga", 0.9968, 0.9994, 0.6072], ["Ga", 0.1597, 0.3349, 0.6066], ["Ga", 0.3349, 0.6693, 0.6091], ["Ga", 0.3227, 0.1657, 0.6079], ["Ga", 0.4968, 0.5012, 0.6056], ["Ga", 0.661, 0.8335, 0.6057], ["Ga", 0.4967, 0.0022, 0.6048], ["Ga", 0.659, 0.3308, 0.6052], ["Ga", 0.8296, 0.6683, 0.607], ["Ga", 0.8296, 0.1704, 0.6045], ["N", 0.1662, 0.6642, 0.5934], ["N", 0.3319, 0.0058, 0.5925], ["N", 0.1595, 0.167, 0.5932], ["N", 0.3291, 0.5, 0.5935], ["N", 0.4968, 0.8354, 0.5918], ["N", 0.4921, 0.331, 0.5925], ["N", 0.6643, 0.6682, 0.5927], ["N", 0.8315, 0.0018, 0.5935], ["N", 0.663, 0.1683, 0.5913], ["N", 0.8267, 0.5005, 0.5934], ["N", 0.9978, 0.834, 0.5926], ["N", 0.996, 0.3389, 0.5923], ["Ga", 0.167, 0.6655, 0.5512], ["Ga", 0.3333, 0.0014, 0.5505], ["Ga", 0.1659, 0.1667, 0.5509], ["Ga", 0.3325, 0.5004, 0.5511], ["Ga", 0.4991, 0.833, 0.5503], ["Ga", 0.4985, 0.3325, 0.5506], ["Ga", 0.6668, 0.6668, 0.5506], ["Ga", 0.8336, 0.0002, 0.5508], ["Ga", 0.6661, 0.1668, 0.5498], ["Ga", 0.8331, 0.5003, 0.5509], ["Ga", 0.9997, 0.8334, 0.5507], ["Ga", 0.0001, 0.3349, 0.5506], ["N", 0.0, 0.5, 0.5367], ["N", 0.1667, 0.8333, 0.5367], ["N", 0.0, 0.0, 0.5367], ["N", 0.1667, 0.3333, 0.5367], ["N", 0.3333, 0.6667, 0.5367], ["N", 0.3333, 0.1667, 0.5367], ["N", 0.5, 0.5, 0.5367], ["N", 0.6667, 0.8333, 0.5367], ["N", 0.5, 0.0, 0.5367], ["N", 0.6667, 0.3333, 0.5367], ["N", 0.8333, 0.6667, 0.5367], ["N", 0.8333, 0.1667, 0.5367], ["Ga", 0.0, 0.5, 0.4944], ["Ga", 0.1667, 0.8333, 0.4944], ["Ga", 0.0, 0.0, 0.4944], ["Ga", 0.1667, 0.3333, 0.4944], ["Ga", 0.3333, 0.6667, 0.4944], ["Ga", 0.3333, 0.1667, 0.4944], ["Ga", 0.5, 0.5, 0.4944], ["Ga", 0.6667, 0.8333, 0.4944], ["Ga", 0.5, 0.0, 0.4944], ["Ga", 0.6667, 0.3333, 0.4944], ["Ga", 0.8333, 0.6667, 0.4944], ["Ga", 0.8333, 0.1667, 0.4944], ["N", 0.1667, 0.6667, 0.4805], ["N", 0.3333, 1.0, 0.4805], ["N", 0.1667, 0.1667, 0.4805], ["N", 0.3333, 0.5, 0.4805], ["N", 0.5, 0.8333, 0.4805], ["N", 0.5, 0.3333, 0.4805], ["N", 0.6667, 0.6667, 0.4805], ["N", 0.8333, 1.0, 0.4805], ["N", 0.6667, 0.1667, 0.4805], ["N", 0.8333, 0.5, 0.4805], ["N", 0.0, 0.8333, 0.4805], ["N", 1.0, 0.3333, 0.4805], ["Ga", 0.1667, 0.6667, 0.4382], ["Ga", 0.3333, 1.0, 0.4382], ["Ga", 0.1667, 0.1667, 0.4382], ["Ga", 0.3333, 0.5, 0.4382], ["Ga", 0.5, 0.8333, 0.4382], ["Ga", 0.5, 0.3333, 0.4382], ["Ga", 0.6667, 0.6667, 0.4382], ["Ga", 0.8333, 1.0, 0.4382], ["Ga", 0.6667, 0.1667, 0.4382], ["Ga", 0.8333, 0.5, 0.4382], ["Ga", 0.0, 0.8333, 0.4382], ["Ga", 1.0, 0.3333, 0.4382], ["N", 0.0, 0.5, 0.4244], ["N", 0.1667, 0.8333, 0.4244], ["N", 0.0, 0.0, 0.4244], ["N", 0.1667, 0.3333, 0.4244], ["N", 0.3333, 0.6667, 0.4244], ["N", 0.3333, 0.1667, 0.4244], ["N", 0.5, 0.5, 0.4244], ["N", 0.6667, 0.8333, 0.4244], ["N", 0.5, 0.0, 0.4244], ["N", 0.6667, 0.3333, 0.4244], ["N", 0.8333, 0.6667, 0.4244], ["N", 0.8333, 0.1667, 0.4244], ["Ga", 0.0, 0.5, 0.382], ["Ga", 0.1667, 0.8333, 0.382], ["Ga", 0.0, 0.0, 0.382], ["Ga", 0.1667, 0.3333, 0.382], ["Ga", 0.3333, 0.6667, 0.382], ["Ga", 0.3333, 0.1667, 0.382], ["Ga", 0.5, 0.5, 0.382], ["Ga", 0.6667, 0.8333, 0.382], ["Ga", 0.5, 0.0, 0.382], ["Ga", 0.6667, 0.3333, 0.382], ["Ga", 0.8333, 0.6667, 0.382], ["Ga", 0.8333, 0.1667, 0.382], ["N", 0.1667, 0.6667, 0.3682], ["N", 0.3333, 1.0, 0.3682], ["N", 0.1667, 0.1667, 0.3682], ["N", 0.3333, 0.5, 0.3682], ["N", 0.5, 0.8333, 0.3682], ["N", 0.5, 0.3333, 0.3682], ["N", 0.6667, 0.6667, 0.3682], ["N", 0.8333, 1.0, 0.3682], ["N", 0.6667, 0.1667, 0.3682], ["N", 0.8333, 0.5, 0.3682], ["N", 0.0, 0.8333, 0.3682], ["N", 1.0, 0.3333, 0.3682], ["H", 0.3333, 1.0, 0.3462], ["H", 0.1667, 0.1667, 0.3462], ["H", 0.3333, 0.5, 0.3462], ["H", 0.5, 0.8333, 0.3462], ["H", 0.6667, 0.6667, 0.3462], ["H", 0.6667, 0.1667, 0.3462], ["H", 0.8333, 0.5, 0.3462], ["H", 0.0, 0.8333, 0.3462], ["H", 1.0, 0.3333, 0.3462], ["Ga", 0.0045, 0.5044, 0.0002], ["Ga", 0.176, 0.8352, 0.0007], ["Ga", 0.0081, 0.9987, 0.0004], ["Ga", 0.1721, 0.3281, 0.9998], ["Ga", 0.3376, 0.6633, 0.0009], ["Ga", 0.3363, 0.1642, 0.0017], ["Ga", 0.5009, 0.4952, 0.0001], ["Ga", 0.668, 0.8303, 0.0029], ["Ga", 0.5069, 0.0027, 0.001], ["Ga", 0.6707, 0.3345, 1.0], ["Ga", 0.8323, 0.665, 0.9985], ["Ga", 0.8335, 0.1615, 0.998], ["N", 0.1724, 0.6673, 0.0147], ["N", 0.3392, 0.0006, 0.015], ["N", 0.1703, 0.1629, 0.0155], ["N", 0.3366, 0.4972, 0.0142], ["N", 0.5018, 0.8334, 0.0143], ["N", 0.5022, 0.3312, 0.0141], ["N", 0.6673, 0.6625, 0.0145], ["N", 0.8394, 0.9991, 0.0134], ["N", 0.6739, 0.1692, 0.0141], ["N", 0.8366, 0.5019, 0.0137], ["N", 0.0031, 0.8282, 0.0128], ["N", 0.0024, 0.3318, 0.0111], ["Ga", 0.1674, 0.6669, 0.0564], ["Ga", 0.334, 0.0001, 0.0567], ["Ga", 0.1672, 0.1663, 0.0568], ["Ga", 0.3339, 0.4996, 0.0562], ["Ga", 0.4995, 0.8334, 0.0564], ["Ga", 0.5004, 0.3333, 0.0562], ["Ga", 0.6668, 0.6654, 0.0564], ["Ga", 0.8349, 0.0009, 0.0559], ["Ga", 0.668, 0.1675, 0.056], ["Ga", 0.8337, 0.5007, 0.0558], ["Ga", 0.0, 0.832, 0.0556], ["Ga", 0.0001, 0.3329, 0.055], ["N", 0.0, 0.5, 0.07], ["N", 0.1667, 0.8333, 0.07], ["N", 0.0, 0.0, 0.07], ["N", 0.1667, 0.3333, 0.07], ["N", 0.3333, 0.6667, 0.07], ["N", 0.3333, 0.1667, 0.07], ["N", 0.5, 0.5, 0.07], ["N", 0.6667, 0.8333, 0.07], ["N", 0.5, 0.0, 0.07], ["N", 0.6667, 0.3333, 0.07], ["N", 0.8333, 0.6667, 0.07], ["N", 0.8333, 0.1667, 0.07], ["Ga", 0.0, 0.5, 0.1123], ["Ga", 0.1667, 0.8333, 0.1123], ["Ga", 0.0, 0.0, 0.1123], ["Ga", 0.1667, 0.3333, 0.1123], ["Ga", 0.3333, 0.6667, 0.1123], ["Ga", 0.3333, 0.1667, 0.1123], ["Ga", 0.5, 0.5, 0.1123], ["Ga", 0.6667, 0.8333, 0.1123], ["Ga", 0.5, 0.0, 0.1123], ["Ga", 0.6667, 0.3333, 0.1123], ["Ga", 0.8333, 0.6667, 0.1123], ["Ga", 0.8333, 0.1667, 0.1123], ["N", 0.1667, 0.6667, 0.1262], ["N", 0.3333, 1.0, 0.1262], ["N", 0.1667, 0.1667, 0.1262], ["N", 0.3333, 0.5, 0.1262], ["N", 0.5, 0.8333, 0.1262], ["N", 0.5, 0.3333, 0.1262], ["N", 0.6667, 0.6667, 0.1262], ["N", 0.8333, 1.0, 0.1262], ["N", 0.6667, 0.1667, 0.1262], ["N", 0.8333, 0.5, 0.1262], ["N", 0.0, 0.8333, 0.1262], ["N", 1.0, 0.3333, 0.1262], ["Ga", 0.1667, 0.6667, 0.1685], ["Ga", 0.3333, 1.0, 0.1685], ["Ga", 0.1667, 0.1667, 0.1685], ["Ga", 0.3333, 0.5, 0.1685], ["Ga", 0.5, 0.8333, 0.1685], ["Ga", 0.5, 0.3333, 0.1685], ["Ga", 0.6667, 0.6667, 0.1685], ["Ga", 0.8333, 1.0, 0.1685], ["Ga", 0.6667, 0.1667, 0.1685], ["Ga", 0.8333, 0.5, 0.1685], ["Ga", 0.0, 0.8333, 0.1685], ["Ga", 1.0, 0.3333, 0.1685], ["N", 0.0, 0.5, 0.1823], ["N", 0.1667, 0.8333, 0.1823], ["N", 0.0, 0.0, 0.1823], ["N", 0.1667, 0.3333, 0.1823], ["N", 0.3333, 0.6667, 0.1823], ["N", 0.3333, 0.1667, 0.1823], ["N", 0.5, 0.5, 0.1823], ["N", 0.6667, 0.8333, 0.1823], ["N", 0.5, 0.0, 0.1823], ["N", 0.6667, 0.3333, 0.1823], ["N", 0.8333, 0.6667, 0.1823], ["N", 0.8333, 0.1667, 0.1823], ["Ga", 0.0, 0.5, 0.2246], ["Ga", 0.1667, 0.8333, 0.2246], ["Ga", 0.0, 0.0, 0.2246], ["Ga", 0.1667, 0.3333, 0.2246], ["Ga", 0.3333, 0.6667, 0.2246], ["Ga", 0.3333, 0.1667, 0.2246], ["Ga", 0.5, 0.5, 0.2246], ["Ga", 0.6667, 0.8333, 0.2246], ["Ga", 0.5, 0.0, 0.2246], ["Ga", 0.6667, 0.3333, 0.2246], ["Ga", 0.8333, 0.6667, 0.2246], ["Ga", 0.8333, 0.1667, 0.2246], ["N", 0.1667, 0.6667, 0.2385], ["N", 0.3333, 1.0, 0.2385], ["N", 0.1667, 0.1667, 0.2385], ["N", 0.3333, 0.5, 0.2385], ["N", 0.5, 0.8333, 0.2385], ["N", 0.5, 0.3333, 0.2385], ["N", 0.6667, 0.6667, 0.2385], ["N", 0.8333, 1.0, 0.2385], ["N", 0.6667, 0.1667, 0.2385], ["N", 0.8333, 0.5, 0.2385], ["N", 0.0, 0.8333, 0.2385], ["N", 1.0, 0.3333, 0.2385], ["H", 0.3333, 1.0, 0.2605], ["H", 0.1667, 0.1667, 0.2605], ["H", 0.3333, 0.5, 0.2605], ["H", 0.5, 0.8333, 0.2605], ["H", 0.6667, 0.6667, 0.2605], ["H", 0.6667, 0.1667, 0.2605], ["H", 0.8333, 0.5, 0.2605], ["H", 0.0, 0.8333, 0.2605], ["H", 1.0, 0.3333, 0.2605], ["O", 0.3829, 0.1217, 0.7588], ["O", 0.731, 0.2853, 0.6924], ["Al", 0.5247, 0.8666, 0.6623], ["O", 0.7486, 0.3898, 0.8163], ["Al", 0.0812, 0.8162, 0.7796], ["Al", 0.997, 0.9085, 0.9295], ["O", 0.2046, 0.6805, 0.9106], ["O", 0.9948, 0.3129, 0.6954], ["O", 0.3668, 0.9717, 0.7078], ["O", 0.8227, 0.2017, 0.6438], ["Al", 0.3261, 0.4844, 0.7973], ["Al", 0.1652, 0.8075, 0.8973], ["O", 0.7603, 0.8158, 0.76], ["Al", 0.5204, 0.3346, 0.9387], ["Y", 0.456, 0.5767, 0.6833], ["O", 0.7973, 0.2912, 0.9131], ["Al", 0.4237, 0.6724, 0.7607], ["Y", 0.7894, 0.9165, 0.8731], ["O", 0.8667, 0.9913, 0.8289], ["Al", 0.9586, 0.3041, 0.898], ["Y", 0.8636, 0.5373, 0.9296], ["Y", 0.8013, 0.1661, 0.7181], ["Y", 0.1337, 0.1923, 0.6817], ["O", 0.2248, 0.8464, 0.8021], ["O", 0.5166, 0.4945, 0.9594], ["Y", 0.2658, 0.1441, 0.8019], ["O", 0.225, 0.4323, 0.8278], ["O", 0.3845, 0.694, 0.6471], ["O", 0.9244, 0.1681, 0.7609], ["Al", 0.1689, 0.7591, 0.8361], ["Al", 0.6627, 0.1597, 0.6634], ["O", 0.3517, 0.5453, 0.8809], ["O", 0.01, 0.7639, 0.9166], ["Y", 0.4486, 0.7905, 0.8884], ["O", 0.5198, 0.3809, 0.6941], ["O", 0.5279, 0.273, 0.8668], ["O", 0.4316, 0.8302, 0.7526], ["Al", 0.665, 0.3191, 0.8917], ["Y", 0.5527, 0.5294, 0.874], ["O", 0.5906, 0.8577, 0.8527], ["O", 0.4746, 0.7757, 0.6964], ["Al", 0.374, 0.013, 0.9432], ["O", 0.5639, 0.6737, 0.9126], ["Al", 0.0257, 0.829, 0.6564], ["O", 0.8045, 0.6685, 0.9581], ["O", 0.9201, 0.5638, 0.7212], ["O", 0.656, 0.8354, 0.6456], ["O", 0.8337, 0.3448, 0.7575], ["O", 0.5656, 0.4679, 0.8288], ["O", 0.036, 0.4138, 0.8655], ["O", 0.67, 0.0635, 0.7887], ["O", 0.4801, 0.6614, 0.7958], ["O", 0.7483, 0.7057, 0.8585], ["O", 0.3117, 0.1937, 0.6483], ["Y", 0.7669, 0.4985, 0.6829], ["Y", 0.3046, 0.1156, 0.8787], ["Al", 0.8295, 0.5033, 0.7553], ["O", 0.9242, 0.6543, 0.7785], ["Y", 0.0297, 0.2095, 0.8404], ["O", 0.6722, 0.3495, 0.9607], ["Y", 0.4149, 0.3485, 0.7373], ["O", 0.6695, 0.5012, 0.75], ["Al", 0.6476, 0.6639, 0.9443], ["O", 0.1974, 0.6775, 0.7139], ["O", 0.3608, 0.3017, 0.9175], ["O", 0.0937, 0.3786, 0.9216], ["O", 0.7007, 0.6732, 0.701], ["O", 0.1186, 0.3241, 0.6458], ["Al", 0.3723, 0.8235, 0.7162], ["O", 0.2508, 0.5332, 0.7672], ["O", 0.0552, 0.0105, 0.9619], ["Al", 0.2105, 0.1704, 0.9421], ["O", 0.6482, 0.4581, 0.9117], ["O", 0.9186, 0.2984, 0.8167], ["O", 0.7921, 0.116, 0.9585], ["O", 0.5372, 0.189, 0.9196], ["Al", 0.19, 0.6788, 0.9482], ["O", 0.5205, 0.0293, 0.9615], ["Y", 0.9667, 0.0046, 0.7499], ["O", 0.278, 0.7054, 0.8519], ["Y", 0.6745, 0.8771, 0.8068], ["O", 0.4913, 0.5941, 0.7375], ["O", 0.9676, 0.4903, 0.6484], ["O", 0.2153, 0.3054, 0.9632], ["Y", 0.4502, 0.0006, 0.7838], ["O", 0.6206, 0.3007, 0.6456], ["O", 0.4555, 0.1491, 0.816], ["Al", 0.6741, 0.6594, 0.7393], ["O", 0.1721, 0.837, 0.6439], ["O", 0.1684, 0.8737, 0.8627], ["O", 0.2335, 0.8501, 0.9615], ["O", 0.3131, 0.6371, 0.9614], ["O", 0.2092, 0.1337, 0.7216], ["O", 0.8072, 0.4391, 0.8702], ["Al", 0.0685, 0.7291, 0.7151], ["O", 0.0206, 0.5622, 0.9619], ["Al", 0.8328, 0.2277, 0.7843], ["Y", 0.8064, 0.8731, 0.6783], ["Y", 0.7996, 0.6097, 0.823], ["O", 0.669, 0.0199, 0.6853], ["O", 0.852, 0.6876, 0.6473], ["O", 0.5208, 0.0102, 0.6444], ["Y", 0.1243, 0.4629, 0.7283], ["O", 0.0004, 0.9789, 0.6484], ["O", 0.2061, 0.1663, 0.8447], ["O", 0.9204, 0.1466, 0.8813], ["O", 0.328, 0.341, 0.7812], ["Al", 0.4782, 0.3218, 0.6585], ["O", 0.5069, 0.4852, 0.6451], ["O", 0.9275, 0.0487, 0.706], ["Y", 0.3068, 0.476, 0.9287], ["O", 0.8399, 0.8991, 0.9208], ["O", 0.0086, 0.8167, 0.6935], ["O", 0.3515, 0.1519, 0.9603], ["Al", 0.6639, 0.1435, 0.9355], ["O", 0.6558, 0.8106, 0.9634], ["O", 0.138, 0.8563, 0.7434], ["O", 0.0696, 0.9668, 0.7864], ["O", 0.6357, 0.9824, 0.9142], ["O", 0.3299, 0.9499, 0.9077], ["O", 0.0026, 0.6117, 0.8323], ["Al", 0.2755, 0.0233, 0.7294], ["Al", 0.7382, 0.9544, 0.9395], ["Al", 0.9048, 0.4256, 0.8399], ["O", 0.2711, 0.4048, 0.7065], ["Al", 0.5769, 0.3139, 0.8298], ["O", 0.1398, 0.0523, 0.9122], ["Al", 0.9774, 0.3445, 0.6588], ["Al", 0.2187, 0.5267, 0.8573]]}, "definitions": "The barrier for holes is the channel's valence edge less the insulator's, and that for electrons is the insulator's conduction edge less the channel's. By our own rule, the glass's valence edge passes over one filled level for every 20 anions, which in oxides usually puts it 0.2 to 0.7 eV under the highest, and with nitrogen can put it further. Its conduction edge passes over up to as many empty levels that are spread over fewer than ten atoms.", "run_times": ["r²SCAN and HSE06 on the channel's crystal (4 atoms): 11 s on 16 vCPUs (Intel Xeon).", "melt, quench and vibrations of the glass with PET-MAD, 6 runs (110 atoms): 780 to 2,327 s each on 4 vCPUs (AMD EPYC, Intel Xeon).", "r²SCAN relaxation of the glass in the DFT code, 6 runs (110 atoms): 88 to 298 s each on 16 vCPUs (AMD EPYC, Intel Xeon).", "levels of the glass in the DFT code, once with HSE06 and twice with dielectric-dependent PBE0, 6 runs (110 atoms): 151 to 569 s each on 16 vCPUs (AMD EPYC).", "melt and quench of the insulator on the channel with PET-MAD, 10 runs (297 atoms): 624 to 1,749 s each on 16 vCPUs (AMD EPYC, Intel Xeon).", "r²SCAN relaxation of the stack in the DFT code, 10 runs (387 atoms): 371 to 1,001 s each on 16 vCPUs (AMD EPYC, Intel Xeon)."]}